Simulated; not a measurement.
{"title": "N₂H₄(g) → N₂H₃* + H*, at an adatom and the nearest rest atom (bare Al and bare N) on AlN(000-1)-2×2 with Al adatoms", "sort": "dissociative adsorption", "process": "epitaxy on AlN from the vapour, or its doping, pretreatment or contamination", "equation": "N₂H₄(g) → N₂H₃* + H*", "surface": "AlN(000-1)-2×2 with Al adatoms: the face that ends in N, with one adatom over a hollow and one rest atom in each 2×2 unit. It is clean. The site is an adatom and the nearest rest atom (Al and N), which are bare. In the equation, * marks a group on the surface.", "molecules": ["hydrazine"], "series": [{"series": "dissociative adsorption, as the reaction changes (crystal: AlN; face: (000-1)-2×2 with metal adatoms; cover of the other sites: none; at an adatom and the nearest rest atom (bare Al and bare N))", "what_changes": "the reaction", "here": "N₂H₄(g) → N₂H₃* + H*"}, {"series": "dissociative adsorption, as the crystal changes (reaction: N₂H₄(g) → N₂H₃* + H*; face: (000-1)-2×2 with metal adatoms; cover of the other sites: none; site: an adatom and the nearest rest atom)", "what_changes": "the crystal", "here": "AlN, at an adatom and the nearest rest atom (bare Al and bare N)"}, {"series": "dissociative adsorption, as the face changes (reaction: N₂H₄(g) → N₂H₃* + H*; crystal: AlN; cover of the other sites: none)", "what_changes": "the face", "here": "(000-1)-2×2 with metal adatoms, at an adatom and the nearest rest atom (bare Al and bare N)"}], "method": {"slab": "The slab has 8 atomic layers, and was built at the bulk's r²SCAN+rVV10 lattice constants. Its lowest two layers are held, as is the underside's ending of H on three dangling bonds in four and NH₃ on the fourth. The top's reconstruction and cover were chosen, and weren't tested against others. For this record DFT relaxed all but the 45 held atoms of the slab's 120 (Al₅₁N₅₁H₁₈), in a periodic cell of 10.75 by 10.75 Å at 120° (1.00 nm²) that is 27.5 Å high.", "dft": "Plane-wave PAW DFT in our DFT code, with a cutoff of 510 eV (around which the plane waves fade out), a 2×2 mesh of k-points shifted from Γ by 0.5 and 0.5 of a step, Gaussian smearing of 0.02 eV and a dipole correction. Each gas is one molecule in a box, at the same cutoff. Structures were converged on r²SCAN+rVV10's own forces, to 0.03 eV/Å unless a doubt says otherwise, by our optimiser, in which a learned potential only chooses the next point. Each energy is then a single point with a search for lower electronic states, magnetic ones included. The values in HSE06-D3(BJ), rev-vdW-DF2, RPBE and ωB97M-V are such single points on r²SCAN+rVV10's structures, and not those methods' own minima or saddles. RPBE has no dispersion term, so can put a state that dispersion binds, as it does a large adsorbed molecule, far too high.", "search": "Paths were searched with the potential PET-MAD (PET-MAD-S 1.6, learned from r²SCAN without spin), with D3(BJ) added. From 2 choices of reacting atoms it relaxed 97 poses with the bonds half made, tried to climb from 10 of them to saddles, and drove the bonds from 10 other starts, and found 13 paths, repeats included. The choices were of these sorts: N₂H₃ goes to the Al adatom and H to the N rest atom; N₂H₃ goes to the N rest atom and H to the Al adatom. 3 of the lowest paths were then tried in DFT. The record gives one that runs downhill from the gas if there is one, and otherwise the lowest, preferring those without side reactions. Each saddle has a negative curvature in DFT, and was followed down on both sides. A lower path, or another reaction altogether, may exist. Any barrier between the gas and the path's start wasn't searched for in DFT.", "zero_point_terms": "They are harmonic, from the vibrations of 14 atoms at and around the reacting bonds, with all the others held. Each is for r²SCAN+rVV10's own states, and needn't suit a method whose value is between others.", "warnings": "The optimiser's points go through the program's interface for dynamics, which can warn of a trajectory's energy whenever the search jumps to an unrelated structure. A real change of electronic state at a given structure shows against its single point, and is then listed as a doubt."}, "known_errors": ["This sort of step missed our check against measurements. Against 3 measured activation energies of hydrides' and HCl's sticking on Si(001) and Ge(001), with zero-point terms added and the lowest of our mechanisms for each, r²SCAN+rVV10 was off by 0.33 eV on average (98% of their mean size), and too low in each. On the same structures the error was 0.26 eV (77%) in HSE06-D3(BJ), 0.21 eV (62%) in rev-vdW-DF2, 0.19 eV (57%) in RPBE. An apparent activation energy of sticking is only a rough measure of the saddle's energy from the gas.", "In 94 random steps of this kind, a second search with two to four times the tries found a path more than 0.1 eV lower, or one with no barrier, in 6, where barriers averaged 1.0 eV. Six slower ones hadn't ended, and neither search can find a mechanism that wasn't among its routes.", "On our structures, mostly of non-metals, VASP's single points repeated 133 of r²SCAN+rVV10's barriers to 0.008 eV on average (1% of their mean size), and 159 reaction energies to 0.012 eV (1%). A finer k-mesh moved such values by under 0.01 eV on average (under 1%), and by 0.17 eV at most.", "Energies are electronic ones, extrapolated to no smearing, with no zero-point, thermal or entropy terms and no spin–orbit coupling. They hold for this slab and coverage, and the slab's size wasn't varied for this case."], "reacting_bonds": {"site_and_mechanism": "N₂H₃ goes to the Al adatom and H to the N rest atom", "bonds_to_form": ["N122–Al119", "H123–N4"], "bonds_to_break": ["N122–H123"]}, "outcome": "One saddle was found on the path.", "values": [{"quantity": "barrier", "definition": "The energy of the saddle less that of the path's start.", "eV": {"r²SCAN+rVV10": 0.58, "HSE06-D3(BJ)": 0.57, "rev-vdW-DF2": 0.46, "RPBE": 0.56, "ωB97M-V": 0.69}, "agreement": "The slab's 4 methods with dispersion span 0.23 eV, or 40% of r²SCAN+rVV10's value.", "zero_point_term_to_add_eV": {"r²SCAN+rVV10": -0.16}}, {"quantity": "saddle's energy from the gas", "definition": "The energy of the saddle less that of the reactants apart. It's negative where the saddle lies below the gas's level.", "eV": {"r²SCAN+rVV10": -1.66, "HSE06-D3(BJ)": -1.67, "rev-vdW-DF2": -1.56, "RPBE": -0.98, "ωB97M-V": -1.55}, "agreement": "The slab's 4 methods with dispersion agree on the sign, and span 0.12 eV, or 7% of r²SCAN+rVV10's value. RPBE, without dispersion, has the same sign as r²SCAN+rVV10.", "zero_point_term_to_add_eV": {"r²SCAN+rVV10": -0.06}}, {"quantity": "reverse barrier", "definition": "The energy of the saddle less that of the path's end.", "eV": {"r²SCAN+rVV10": 1.49, "HSE06-D3(BJ)": 1.56, "rev-vdW-DF2": 1.37, "RPBE": 1.62, "ωB97M-V": 1.69}, "agreement": "The slab's 4 methods with dispersion span 0.32 eV, or 21% of r²SCAN+rVV10's value.", "zero_point_term_to_add_eV": {"r²SCAN+rVV10": -0.08}}, {"quantity": "adsorption energy", "definition": "The energy of the path's start less that of the reactants apart. It's negative where the gas binds, before it reacts. Only places near the reacting sites were searched.", "eV": {"r²SCAN+rVV10": -2.25, "HSE06-D3(BJ)": -2.25, "rev-vdW-DF2": -2.02, "RPBE": -1.54, "ωB97M-V": -2.25}, "agreement": "The slab's 4 methods with dispersion agree on the sign, and span 0.23 eV, or 10% of r²SCAN+rVV10's value. RPBE, without dispersion, has the same sign as r²SCAN+rVV10.", "zero_point_term_to_add_eV": {"r²SCAN+rVV10": 0.09}}, {"quantity": "reaction energy", "definition": "The energy of the path's end less that of the reactants apart. It's negative where the step releases energy. The product is the minimum in which this path ends, and may not be the lowest.", "eV": {"r²SCAN+rVV10": -3.15, "HSE06-D3(BJ)": -3.24, "rev-vdW-DF2": -2.93, "RPBE": -2.6, "ωB97M-V": -3.24}, "agreement": "The slab's 4 methods with dispersion agree on the sign, and span 0.31 eV, or 10% of r²SCAN+rVV10's value. RPBE, without dispersion, has the same sign as r²SCAN+rVV10.", "zero_point_term_to_add_eV": {"r²SCAN+rVV10": 0.02}}], "rate_constants": {"about": "log₁₀ of rates in s⁻¹ over one saddle at one site, by harmonic transition-state theory. Each takes its method's energies, and r²SCAN+rVV10's quantum vibrations of the atoms that the zero-point terms cover, with those under 50 cm⁻¹ raised to that. The spread is that of the methods with dispersion. It isn't the whole error, since tunnelling, other paths, anharmonic motion and the other atoms' entropy are left out. None is given where a barrier is too low for the theory, or from a molecule that the method binds by under 3kT. They haven't been checked against measurements, and aren't rates of growth or etching.", "tables": [{"of": "From the path's start over the saddle. The molecule can desorb instead, so this doesn't rank gases by how readily they react.", "rates": [{"celsius": 1100, "log10_per_second": {"r²SCAN+rVV10": 10.8, "HSE06-D3(BJ)": 10.8, "rev-vdW-DF2": 11.3, "RPBE": 10.9, "ωB97M-V": 10.4}, "spread_in_decades": 0.9}, {"celsius": 1350, "log10_per_second": {"r²SCAN+rVV10": 11.1, "HSE06-D3(BJ)": 11.1, "rev-vdW-DF2": 11.5, "RPBE": 11.1, "ωB97M-V": 10.7}, "spread_in_decades": 0.8}, {"celsius": 1600, "log10_per_second": {"r²SCAN+rVV10": 11.3, "HSE06-D3(BJ)": 11.3, "rev-vdW-DF2": 11.6, "RPBE": 11.3, "ωB97M-V": 11.0}, "spread_in_decades": 0.6}]}, {"of": "Backwards from the path's end over the saddle.", "rates": [{"celsius": 1100, "log10_per_second": {"r²SCAN+rVV10": 6.6, "HSE06-D3(BJ)": 6.4, "rev-vdW-DF2": 7.1, "RPBE": 6.2, "ωB97M-V": 5.9}, "spread_in_decades": 1.2}, {"celsius": 1350, "log10_per_second": {"r²SCAN+rVV10": 7.4, "HSE06-D3(BJ)": 7.2, "rev-vdW-DF2": 7.8, "RPBE": 7.0, "ωB97M-V": 6.8}, "spread_in_decades": 1.0}, {"celsius": 1600, "log10_per_second": {"r²SCAN+rVV10": 8.0, "HSE06-D3(BJ)": 7.8, "rev-vdW-DF2": 8.4, "RPBE": 7.7, "ωB97M-V": 7.5}, "spread_in_decades": 0.9}]}]}, "states": {"about": "All of these are r²SCAN+rVV10's, unless a key names another method. An atom's number is its place in the cell, and a bonded neighbour is any atom within about 1.3 times the sum of the covalent radii, which at a saddle can be a mere contact. Energies count from the surface before the step, with any arriving gas far away. An imaginary wavenumber is from DFT's curvature along a direction that the optimiser's model gave, so its size is a lower limit. Stiff vibrations are the harmonic ones above 1300 cm⁻¹, of the atoms around the reacting bonds alone. A slab's gap and edges are those of the whole thin slab at its k-points, surface states and underside included, so they aren't the material's own. Those points omit Γ, so they can overstate even the slab's gap, and serve only to compare states. Where a molecule has no bound empty level, its LUMO is a state of its box. The dipole is the whole cell's, and is positive where its positive end is on top.", "in_order": [{"state": "the surface before the step", "is": "a minimum", "bonded_neighbours_Å": {"N4": "Al16 1.78, Al18 1.78, Al13 1.78", "Al119": "N10 1.86, N5 1.86, N8 1.86"}, "bader_charges_e": {"N4": -2.45, "Al119": 2.3}, "gap_eV": {"r²SCAN+rVV10": 1.77, "HSE06-D3(BJ)": 2.37}, "band_edges_from_the_vacuum_eV": {"r²SCAN+rVV10": {"highest_filled": -4.38, "lowest_empty": -2.61}, "HSE06-D3(BJ)": {"highest_filled": -4.71, "lowest_empty": -2.34}}, "dipole_e_Å": 0.97}, {"state": "the arriving gas", "is": "a molecule of N₂H₄", "lengths_Å": {"N122–H123": 1.01}, "stiff_vibrations_per_cm": [1306, 1338, 1673, 1688, 3439, 3452, 3548, 3554], "bonded_neighbours_Å": {"N122": "H123 1.01, H124 1.02, N121 1.43", "H123": "N122 1.01"}, "bader_charges_e": {"N122": -0.69, "H123": 0.35}, "homo_lumo_gap_eV": {"r²SCAN+rVV10": 5.76, "HSE06-D3(BJ)": 6.3}}, {"state": "the path's start", "is": "a minimum", "energy_eV": -2.25, "lengths_Å": {"N122–Al119": 1.96, "H123–N4": 4.76, "N122–H123": 1.02}, "stiff_vibrations_per_cm": [1309, 1477, 1609, 1651, 3344, 3412, 3450, 3519], "bonded_neighbours_Å": {"N4": "Al16 1.78, Al13 1.78, Al18 1.79", "Al119": "N5 1.88, N10 1.89, N8 1.89, N122 1.96", "N122": "H123 1.02, H124 1.02, N121 1.48, Al119 1.96", "H123": "N122 1.02"}, "bader_charges_e": {"N4": -2.45, "Al119": 2.48, "N122": -0.95, "H123": 0.41, "sum over the atoms from the gas": -0.02}, "gap_eV": {"r²SCAN+rVV10": 1.66, "HSE06-D3(BJ)": 2.28}, "dipole_e_Å": 1.35}, {"state": "the saddle", "is": "a saddle", "energy_eV": -1.66, "lengths_Å": {"N122–Al119": 1.96, "H123–N4": 1.43, "N122–H123": 1.31}, "angles_deg": {"H123–N122–Al119": 98, "N122–H123–N4": 168}, "imaginary_wavenumber_per_cm": 1275, "stiff_vibrations_per_cm": [1385, 1538, 1555, 1680, 3403, 3460, 3495], "bonded_neighbours_Å": {"N4": "Al13 1.84, Al16 1.84, Al18 1.84", "Al119": "N5 1.90, N8 1.91, N122 1.96, N10 2.00", "N122": "H124 1.02, H123 1.31, N121 1.46, Al119 1.96", "H123": "N122 1.31"}, "bader_charges_e": {"N4": -2.31, "Al119": 2.43, "N122": -1.02, "H123": 0.47, "sum over the atoms from the gas": -0.18}, "gap_eV": {"r²SCAN+rVV10": 1.77, "HSE06-D3(BJ)": 2.41}, "dipole_e_Å": 0.91}, {"state": "the path's end", "is": "a minimum", "energy_eV": -3.15, "lengths_Å": {"N122–Al119": 1.78, "H123–N4": 1.02, "N122–H123": 4.02}, "stiff_vibrations_per_cm": [1312, 1381, 1673, 3406, 3447, 3481, 3601], "bonded_neighbours_Å": {"N4": "H123 1.02, Al16 1.86, Al13 1.86, Al18 1.89", "Al119": "N122 1.78, N10 1.97, N5 1.97, N8 1.99", "N122": "H124 1.01, N121 1.45, Al119 1.78", "H123": "N4 1.02"}, "bader_charges_e": {"N4": -2.06, "Al119": 2.49, "N122": -1.19, "H123": 0.37, "sum over the atoms from the gas": -0.48}, "gap_eV": {"r²SCAN+rVV10": 1.61, "HSE06-D3(BJ)": 2.44}, "dipole_e_Å": 0.46}]}, "structures": {"about": "Positions in Å of the reacting groups and the atoms that hold them, with the vacuum along +z. The slab is periodic in its plane, so two bonded atoms may be printed a cell apart. The minima and saddles are r²SCAN+rVV10's.", "the path's start": "N4 4.47 1.56 16.25; N5 1.86 3.22 16.45; N8 4.36 4.66 16.42; N10 1.86 6.11 16.42; Al13 3.64 0.10 15.67; Al16 6.15 1.55 15.67; Al18 3.63 3.03 15.68; Al119 2.69 4.66 17.31; N121 3.89 6.40 19.14; N122 2.99 5.22 19.17; H123 3.43 4.55 19.80; H124 2.14 5.53 19.64; H125 4.70 6.07 18.60; H126 3.47 7.04 18.45", "the saddle": "N4 4.43 1.64 16.37; N5 1.86 3.18 16.33; N8 4.39 4.64 16.31; N10 1.89 6.04 16.51; Al13 3.63 0.11 15.72; Al16 6.15 1.56 15.72; Al18 3.61 3.06 15.55; Al119 2.80 4.47 17.36; N121 4.89 3.35 19.22; N122 3.64 3.12 18.51; H123 4.01 2.29 17.56; H124 3.05 2.56 19.13; H125 5.61 3.31 18.49; H126 4.90 4.32 19.53", "the path's end": "N4 4.47 1.57 16.26; N5 1.86 3.21 16.44; N8 4.36 4.65 16.41; N10 1.86 6.10 16.42; Al13 3.60 0.04 15.65; Al16 6.22 1.56 15.65; Al18 3.58 3.12 15.66; Al119 2.68 4.66 17.49; N121 3.76 5.80 19.74; N122 2.91 4.73 19.26; H123 4.46 1.59 17.28; H124 2.34 4.40 20.02; H125 4.71 5.58 19.47; H126 3.53 6.66 19.25"}, "run_times": ["relaxations with the learned potential PET-MAD and D3(BJ) (120 atoms): 26 s on 8 vCPUs (Intel Xeon).", "search for the step's paths with the learned potential PET-MAD and D3(BJ) (126 atoms): 2,961 s on 16 vCPUs (AMD EPYC).", "r²SCAN+rVV10 relaxation in our DFT code, with the learned potential PET-MAD choosing the steps, 4 runs (120 to 126 atoms): 33 to 181 s each on 16 vCPUs (AMD EPYC, Intel Xeon).", "r²SCAN+rVV10 single point in our DFT code, with a search for lower electronic states, 7 runs (120 to 126 atoms): 56 to 219 s each on 16 vCPUs (AMD EPYC, Intel Xeon).", "r²SCAN+rVV10 relaxation of a molecule in our DFT code, with the learned potential PET-MAD choosing the steps (6 atoms): 17 s on 8 vCPUs (AMD EPYC).", "r²SCAN+rVV10 single point of a molecule in our DFT code, with a search for lower electronic states (6 atoms): 16 s on 8 vCPUs (AMD EPYC).", "r²SCAN+rVV10 search for saddles and their ends in our DFT code, with the learned potential PET-MAD choosing the steps (126 atoms): 1,036 s on 16 vCPUs (Intel Xeon).", "rev-vdW-DF2 single point of a molecule in our DFT code, with a search for lower electronic states (6 atoms): 9 s on 8 vCPUs (AMD EPYC).", "RPBE single point of a molecule in our DFT code, with a search for lower electronic states (6 atoms): 6 s on 8 vCPUs (AMD EPYC).", "HSE06-D3(BJ) single point of a molecule in our DFT code, with a search for lower electronic states (6 atoms): 14 s on 8 vCPUs (AMD EPYC).", "ωB97M-V single point of a molecule in our DFT code, with a search for lower electronic states (6 atoms): 33 s on 8 vCPUs (AMD EPYC).", "rev-vdW-DF2 single point in our DFT code, with a search for lower electronic states (120 atoms): 41 s on 16 vCPUs (AMD EPYC).", "RPBE single point in our DFT code, with a search for lower electronic states (120 atoms): 44 s on 16 vCPUs (AMD EPYC).", "HSE06-D3(BJ) single point in our DFT code, with a search for lower electronic states (120 atoms): 15 s on one H200.", "ωB97M-V single point in our DFT code, with a search for lower electronic states (120 atoms): 41 s on one H200.", "rev-vdW-DF2 single points on 3 structures in our DFT code, with a search for lower electronic states (126 atoms): 774 s on 16 vCPUs (Intel Xeon).", "RPBE single points on 3 structures in our DFT code, with a search for lower electronic states (126 atoms): 178 s on 16 vCPUs (AMD EPYC).", "HSE06-D3(BJ) single points on 3 structures in our DFT code, with a search for lower electronic states (126 atoms): 1,170 s on 16 vCPUs (AMD EPYC).", "ωB97M-V single points on 3 structures in our DFT code, with a search for lower electronic states (126 atoms): 5,750 s on 16 vCPUs (Intel Xeon).", "r²SCAN+rVV10 force constants by finite differences in our DFT code, 4 runs (120 to 126 atoms): 282 to 1,062 s each on 16 vCPUs (AMD EPYC, AMD EPYC 9755, Intel Xeon).", "r²SCAN+rVV10 force constants by finite differences in our DFT code (6 atoms): 58 s on 8 vCPUs (AMD EPYC)."]}